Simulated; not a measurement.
{"formula": "AgGaI2Br2", "space_group": "P1", "property": "orbital make-up of the electronic states", "method": {"name": "r²SCAN+rVV10, with Löwdin's projections of the states", "program": "our DFT code", "known_error": "In our tests on 61 crystals, our DFT code and VASP agreed within 0.05 eV on a centre and 1 point on a share nine times in ten, but another choice of orbitals often changes a share by 10 to 60% of itself, and typically moves a centre by 0.1 eV, or by 0.3 for an early metal's d and 0.7 for a metal's p."}, "notes": ["Our DFT code projects the states on free atoms' orbitals, made orthogonal by Löwdin's method, and our own script averages over energy, so counts and shares are approximate.", "A shell's centre is the mean energy of the middle 80% of its filled states, over all its element's atoms, and its marks are the means around their 10% and 90% points. Its count includes its share of the bonds, so a formally empty shell has one too.", "The shares of the highest filled and the lowest empty state are means over any states that are degenerate with them. Those within 0.3 eV can differ, since a flatter band nearby can outweigh that state.", "The rest of the states lies in shells that aren't named, such as most elements' outer s, or in no orbital, as between the atoms. Most metals' empty p shells aren't projected on, so their neighbours' counts and shares take in part of that weight.", "These states are calculated without spin–orbit coupling, which would split Br 4p and I 5p.", "The remaining notes are on the crystal's structure and ground state.", "r²SCAN+rVV10 puts Cu's and Ag's filled d levels too high, so such a compound's gap is typically 1 to 2 eV too narrow, and can close.", "With spin–orbit coupling a gap in r²SCAN+rVV10 is usually too narrow, so it needn't be nearer the real one than the gap without."], "values": {"filled_shells": {"Ag 4d": {"electrons_per_atom": 9.9, "centre_eV": -2.27, "lower_mark_eV": -3.3, "upper_mark_eV": -0.6}, "Ga 4s": {"electrons_per_atom": 1.0, "centre_eV": -7.18, "lower_mark_eV": -14.0, "upper_mark_eV": -5.3}, "Ga 4p": {"electrons_per_atom": 1.7, "centre_eV": null, "lower_mark_eV": null, "upper_mark_eV": -1.8}, "I 5p": {"electrons_per_atom": 5.2, "centre_eV": -1.61, "lower_mark_eV": -3.7, "upper_mark_eV": -0.2}, "Br 4p": {"electrons_per_atom": 5.3, "centre_eV": -2.27, "lower_mark_eV": -4.2, "upper_mark_eV": -0.7}}, "shares_within_0.3_eV_of_the_valence_band_top_percent": {"I 5p": 63, "Ag 4d": 19, "Br 4p": 16, "Ga 4p": 1, "the rest": 1}, "shares_within_0.3_eV_of_the_conduction_band_bottom_percent": {"Ga 4s": 39, "I 5p": 25, "Br 4p": 17, "the rest": 17}, "shares_of_the_highest_filled_state_percent": {"I 5p": 72, "Ag 4d": 18, "Br 4p": 9, "the rest": 1}, "shares_of_the_lowest_empty_state_percent": {"Ga 4s": 33, "I 5p": 19, "Br 4p": 14, "the rest": 33}}, "structure": {"cell": {"a": 6.098, "b": 6.067, "c": 7.001, "alpha": 113.86, "beta": 115.18, "gamma": 90.33}, "sites": [["Ag", "1a", 0, 0, 0], ["Ga", "1a", 0.7652, 0.2472, 0.4992], ["I", "1a", 0.4203, 0.8578, 0.2514], ["I", "1a", 0.6145, 0.5844, 0.7451], ["Br", "1a", 0.1245, 0.1552, 0.7387], ["Br", "1a", 0.8608, 0.379, 0.2642]], "relaxed_in": "r²SCAN+rVV10", "starting_structure": "a calculated one from the Open Quantum Materials Database"}, "ground_state": {"method": "r²SCAN+rVV10", "program": "our DFT code", "energy_above_hull_meV_per_atom": 4, "magnetic_order": "none"}, "notes_on_the_results": {"notes": ["Part of Ga 4p lies far down, among the s bands, which pull its lower mark down to −14.1 eV, and can pull its centre too, which comes out at −5.75 eV, so neither is given as a value.", "Energies are from the valence-band top, and states are counted down to −12 eV, or −17 for Ga 4s, Ga 4p, I 5p and Br 4p. A shell may have gaps between its marks, so its centre is a mean and needn't be a level. Weight in a distant band can pull a mark far out, and the centre too."]}, "run_times": {"this_property": ["Our DFT code, r²SCAN+rVV10 single point with density of states (6 atoms, 5×5×5 k-mesh, 1,100-point k-mesh for the density of states): 70 s on 16 vCPUs (Intel Xeon)."]}}